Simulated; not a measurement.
{"film": "IrSi", "face": "IrSi(011)", "precursor": "Ir(C2H4)2Cp", "co_reactants": ["SiCl4", "H2"], "abbreviations": {"CpH": "cyclopentadiene, C5H6", "Cp": "cyclopentadienyl, C5H5"}, "about": "A calculated cycle of thermal atomic layer deposition (ALD), in growth on one face of the film itself, so it says nothing of nucleation on another material. Its values are calculated, and use a measurement only where they say so. The precursor and the process may never have been tried, and volatility wasn't calculated. * marks an adsorbed species, (g) a gas and (s) a solid. Formulas show which atoms are joined, and no multiple bonds.", "caveat": "In rev-vdW-DF2's tests of this slab with Cl, CO and an adatom, a finer k-mesh than the energies' moved an energy of adsorption by up to 0.03 eV (1.6%), and more held layers by 0.07 eV (4.1%), where the percentages are of those energies' mean size.", "series": ["Thermal ALD on IrSi(011) with SiCl4 and then H2, in which the metal's precursor changes", "Thermal ALD on IrSi(011) from Ir(C2H4)2Cp, in which the co-reactant changes", "Thermal ALD from Ir(C2H4)2Cp and SiCl4 and then H2, in which the film or its face changes"], "conditions": "Ir(C2H4)2Cp at 10 Pa for 2 s, then SiCl4 at 100 Pa for 10 s, then H2 at 100 Pa for 10 s, each followed by 5 s in vacuum.", "method": {"slab": "The slab was cut from the crystal at rev-vdW-DF2's lattice (a = 5.556, b = 3.295, c = 6.265 Å), and is 7.4 Å thick, with its lowest 50% of atoms held and Si outermost. In rev-vdW-DF2 it had the lowest surface energy, by only 1 to 3%, of 38 endings of 9 low-index faces that aren't polar, each in its smallest cell, at chemical potentials midway between those of the film's equilibria with its two neighbouring solids.", "dft": "Plane-wave PAW DFT in our DFT code. Each adsorbed fragment and each step was calculated alone on a slab about 11 to 14 Å wide. Learned potentials proposed poses and paths, and rev-vdW-DF2 gave the structures and the adsorbates' harmonic vibrations. r²SCAN+rVV10, optB88-vdW and RPBE are single points on those. optB88-vdW is close kin to rev-vdW-DF2, so their agreement shows little. RPBE has no dispersion, and can leave a molecule unbound on those structures, which acts as a false barrier to its landing, so its kinetics means little for bulky precursors.", "network": "The steps were listed by rule: the loss of each ligand, the scissions of small fragments, chosen transfers of H and of ligands, and the ways to volatile products. A step outside that list may be faster. A metal complex or silane that any of our cycles doses is taken only in the pose in which it lands, even where a step makes it on the face. Some have a form that is lower by 0.2 to about 2 eV, so such a step can be far too slow. A larger ligand breaks down only by the one or two routes that a rough search with the learned potential PET-MAD found easiest, and takes H in one order. That choice matters: for one Ru precursor, adding other cycles' carbon fragments cut the growth 7 to 600 times, and the precursor's own deposition thousands of times.", "rates": "Harmonic transition-state theory, on the adsorbates' own modes less a saddle's lowest, with those under 50 cm⁻¹ raised to that, and ideal gases with their full entropy. There's no tunnelling, and equivalent paths count once. Diffusion and a molecule's landing in its adsorbed state are assumed to have no barrier. An atom joins or leaves a solid, with no barrier, as a bare adatom. On a flat face a lone one usually lies well above the solid, so the last ligand may leave more easily at a real step or island. A metal atom can also do so with one of the face's O, as at a kink, and in a further run with one halogen. Either can give etching, which may or may not be real. Where DFT's layers of a compound film's own elements, or of Al or Zn, gather into islands, atoms also pass straight between those and the solids, which can speed etching as well as growth, though a step's values are a lone adatom's. Other atoms first have to leave theirs.", "simulation": "Our own mean-field rate equations, with 15 sites a nm² and nothing fitted to measurements, ran from the clean face for up to 100 cycles. Residues can go on building up for thousands, so even a growth that isn't marked as still changing may later fall, or stop. By-products never return, one with a metal, Si or B but no C or H leaves no faster than its vapour pressure in that functional allows (where it isn't also a reactant, and the calculated solids and 100 Pa of O2 can make it up; RPBE's is often many powers of ten above the others', and can give false etching), and the face keeps its structure. In a cycle, residues stay on top and block the face, and a solid that their chemical potentials favour is only noted. The precursor was also run by itself, on the steps that all its cycles on this face share, and once more with its metal's carbides, nitrides, oxides and phosphides free to grow and one atomic layer of the film within reach. Any carbon of its own can also become graphite, with no barrier, in a third such run, and in no other. In those three its own O, and its N except on a nitride, are crowded as its other fragments are. No other solid has a surface of its own, so the model can miss the growth of an oxide that ends a real window. The cycles ended sooner only where they repeated exactly, or were very slow to integrate. Any others are marked as still changing if their deposit varied by over 5% plus 0.005 atoms a nm² in the last 30, unless they swing. A swing's mean can depend on the time steps. The metal and each calculated compound of the film's two elements can grow, with no barrier to nucleation or to mixing, though a bare metal atom reaches a compound only through its pure solid, and one atomic layer of the earlier film can react in each cycle, or in the whole of a reactant's run by itself. Many windows rest on that depth. Si or B that nothing takes up stays adsorbed, so its dose limits itself by assumption. Bare foreign adatoms that are under 1e-20 a site name no solid, unless the face also holds islands of them, or bare carbon chains. A gas whose solids weren't calculated is assumed to have another halide's vapour pressure: IrCl3 takes IrI3's. In rev-vdW-DF2 at 300 °C, 37 pairs of one metal's like chlorides, bromides and iodides, of which at least one was under 100 Pa, differed by a mean 0.8 powers of ten (6% of the free energy of vaporisation), and Mo's and Rh's fluorides by up to 4.", "crowding": "A fragment's binding weakens as in DFT's layers of it, or of one with the same two or more atoms other than H, and steeply beyond the densest, which a small cell can make too sharp for a large ligand. Any other, and NH3, is raised by the layer's spreading pressure times its van der Waals footprint, and if it's volatile by at most its binding. Any attraction in DFT's layers is left out, unless single atoms gather into islands. A gas with a calculated vapour pressure counts as volatile above 1e-4 Pa, a sharp switch that can itself start or stop the growth. Only this cycle's own layers lend their curves, so another cycle on this face may crowd the same fragment differently. A molecule that may lie on top of the layer takes almost no room, so one that evaporates slowly can pile up past a layer. A metal complex's saddle is raised as its reactants are, and any other by the mean of its two sides. There are no hydrogen bonds between unlike species, so NH3 and H2O are hindered too much. In 5678 of our rev-vdW-DF2 calculations of a fragment or a saddle in a layer of another, made after this rule was chosen, the mean rise was 0.52 eV, and 0.80 eV by this rule, whose mean error was 0.50 eV (77% of the rises' mean size). 40% of those layers were of O, CO, Cl or F, and 75% on pure metals. A full layer can jam, since a step's products need their whole size in it, which can give a false lack of growth. Growth can be very sensitive to those sizes: making one residue 7% smaller cut one cycle's a hundredfold, and giving fragments that differ only in H their own sizes, in place of one, moved some onsets by over 200 K, in several functionals alike. The model also assumes that H crowds only H, that bare metal atoms crowd only each other, that a co-reactant's own O, N, halogen, Si, B, Al or Zn species crowd only each other (but for O beside a halide or oxide precursor), and that all the rest crowd each other. In DFT's layers those groups do crowd each other. The assumption stands in for a real layer's defects and for reactions on top of it, so the groups' amounts can add up to more than a real face holds. One further run has a single group. Where a layer was calculated in two cells, and its lone fragment binds more strongly in the wider one than in the narrower, that gain is left out, as is any smaller repulsion."}, "checks_against_measurements": ["This model missed our pass mark against published processes (70% of each outcome right, and temperatures within 50 K, better than guessing their median and 75% in order). So did an earlier version, whose cases guided its changes. It ran at its own doses, on flat faces, and is fitted to no case, but wasn't built blind to any. Growth counted, self-limited or not, at any temperature that the paper tried, unless one foreign solid stayed favoured. The figures are rev-vdW-DF2's. Its new cases are too few for a pass. Of 6 processes that grew the metal, it grew it in 3, but all of those are just old cases with one more dose. In 6 that grew an oxide or a nitride, it grew no metal, but nothing else either. For 7 precursors, its temperatures of decomposition were a mean 219 K from the published ones (42% of the absolute temperature; +162 K with its sign), or 120 K (23%; +40 K) if their carbon can become graphite, against 85 K for guessing their median. Many of the published ones are only upper bounds, and one is disputed. On the old cases, which are no test of the changes, it grew the metal in 19 of the 24 that did (RPBE in 4, and rev-vdW-DF2 in 2 if every adsorbate crowds every other), and wrongly in 3 of the 11 that didn't. It was off by 78 K (16%; +58 K) in 18 lowest reported temperatures of growth, against 47 K for guessing, and by 267 K (50%; +255 K) in 8 of decomposition, or 126 K (24%; +37 K) with graphite, against 86 K. Temperatures outside 50 to 650 °C count as those ends, and without graphite 9 of the 15 precursors didn't decompose below 650 °C. Most of the processes that grew the metal burn the ligands of Ru, Rh or Ir, and none confirms the model's growth from a chloride, or of a silicide or an aluminide.", "Against the tabulated enthalpies of 26 whole reactions of 12 precursors (halides, carbonyls and RuO₄), for each molecule of precursor, the mean absolute error was 1.57 eV (47% of the mean size) in rev-vdW-DF2, 1.59 (47%) in r²SCAN+rVV10, 1.94 (57%) in optB88-vdW and 1.76 (52%) in RPBE. Every one was too far uphill in every method, so the methods' spread doesn't show this error. VASP repeated three of them in all but RPBE, and was a further 0.05 to 0.36 eV uphill (2% to 13% of the error). In rev-vdW-DF2, 93 differences between them of over 0.3 eV (5.1 on average) were 15% off, and 95% had the right sign. So rev-vdW-DF2 missed our pass mark (0.5 eV and 15%). For 3 that burn two precursors' ligands, the mean absolute error was 5.53 eV (8.9% of the mean size) in rev-vdW-DF2, 4.46 (7.1%) in r²SCAN+rVV10, 5.67 (9.1%) in optB88-vdW and 4.88 (7.8%) in RPBE. So rev-vdW-DF2 missed our pass mark (the same).", "Against 15 barriers of small molecules on Ru, Rh, Ir and NiAl, derived from measurements (three are those of functionals that match molecular beams, one of them RPBE), the mean absolute error was 0.41 eV (46% of the mean size) in rev-vdW-DF2, 0.50 (55%) in r²SCAN+rVV10, 0.35 (39%) in optB88-vdW and 0.16 (18%) in RPBE. On average rev-vdW-DF2 put the 7 from the gas 0.56 eV (77%) too low, the 5 splittings on the surface 0.29 eV (31%) too low and the 3 recombinations 0.28 eV (22%) too high. In rev-vdW-DF2, 29 differences between them of over 0.2 eV (0.87 on average) were 58% off, and 86% had the right sign. So rev-vdW-DF2 missed our pass mark (0.2 eV and 25%, with differences under 50% off and 85% right in sign). RPBE met it. Trends between faces are barely tested. No measured case had a halogen, a precursor or a large ligand, or was on Mo or a silicide.", "Against 9 binding energies of H, O and small molecules on Ru, Rh and Ir, derived from measurements, the mean absolute error was 0.33 eV (29% of the mean size) in rev-vdW-DF2, 0.49 (43%) in r²SCAN+rVV10, 0.33 (29%) in optB88-vdW and 0.29 (25%) in RPBE. In rev-vdW-DF2, all of them were too strong. RPBE's error is mostly that of NH₃ and two alkanes, which it binds too weakly or not at all. In rev-vdW-DF2, 7 differences between them of over 0.2 eV (0.61 on average) were 25% off, and 100% had the right sign. So rev-vdW-DF2 missed our pass mark (0.2 eV and 25%, with differences under 50% off and 85% right in sign). Trends between faces are barely tested. No measured case had a halogen, a precursor or a large ligand, or was on Mo or a compound."], "this_network": {"fragments": 70, "steps": {"with a saddle": 85, "with no saddle on their lowest proposed path": 7, "with an estimated top": 4, "dropped, since a fragment of theirs falls apart by itself": 1}, "layers": 15}, "how_steps_are_given": "Each functional's list is the reaction energy and the barrier (electronic, in eV), and log10 of the rate constant per second at 200, 300 and 400 °C. All are for the bare face, and count from reactants that lie apart, so crowding changes them. A rate is the constant times each reactant's coverage, and a landing's is for one site at its dose's pressure. The bonds and the prefactor are rev-vdW-DF2's, and the prefactor goes with the electronic barrier at 300 °C. The lists of fastest steps rank only scissions, chosen transfers and desorption, and not additions or most other reverse steps, which may be faster.", "cycle": {"simulation": "rev-vdW-DF2's at 350 °C", "outcome": "self-limited growth, off the film's composition, with solid C favoured", "its last cycle's balance for each Ir atom, to two figures, without traces but with side reactions, which an endless supply of gas can make huge": "Ir(C2H4)2Cp(g) + 0.17 SiCl4(g) + 0.97 H2(g) → 0.17 Ir3Si(s) + 0.5 Ir(s) + 0.92 CpH(g) + 0.077 CH3CHCH2(g) + 2 C2H4(g) + 0.68 HCl(g)", "route": "One closed route along that cycle's net flows, for one unit of Ir. Others run beside it, so its net reaction needn't be the balance. On balance this route takes up no SiCl4.", "net": {"reaction": "Ir(C2H4)2Cp(g) + 1/2 H2(g) → Ir(s) + CpH(g) + 2 C2H4(g)", "electronic energy, and free energy at 200, 300 and 400 °C with each gas at 1 bar, in eV": {"rev-vdW-DF2": [-0.08, -1.34, -1.6, -1.84], "r²SCAN+rVV10": [0.06, -1.2, -1.46, -1.71], "optB88-vdW": [-0.15, -1.41, -1.66, -1.91], "RPBE": [-0.34, -1.6, -1.85, -2.1]}, "agreement": "The functionals agree on the sign at 300 °C, where they differ by up to 0.39 eV, or 24% of its mean size.", "by_other_methods": {"about": "Enthalpy at 298 K, partly from measurement. The gases and the solid's free atoms are in each method, in Gaussians, with rev-vdW-DF2's vibrations. The atoms condense by their elements' measured enthalpies of sublimation (CRC Handbook, 2000), and a compound forms from its elements in rev-vdW-DF2. It has no spin–orbit coupling, whose lowering of a heavy atom would put deposition further downhill. No rate or simulation uses it. Against the tabulated enthalpies of 12 reductions of gaseous halides and oxides by H₂, the mean absolute error was 0.46 eV (20% of the mean size) in ωB97M-V, 0.55 (23%) in ωB97M(2) and 0.35 (15%) in CCSD(T). So ωB97M-V missed our pass mark (0.5 eV and 15%). On the 26 reactions by which the slabs' methods were checked, the mean absolute error was 0.72 eV (21% of the mean size) in ωB97M-V, 0.85 (25%) in ωB97M(2) and 0.32 (9.4%) in CCSD(T). On the 3 that burn ligands, the mean absolute error was 1.68 eV (2.7% of the mean size) in ωB97M-V, 1.68 (2.7%) in ωB97M(2) and 0.32 (2.1%) in CCSD(T) (on the 1 that gave a value). No scored case had Rh or Ir.", "enthalpy_at_25_°C_eV": {"CCSD(T)": 0.28, "ωB97M-V": 0.06, "ωB97M(2)": 0.89}}}, "doses": [{"dose": "Ir(C2H4)2Cp", "sum": "Ir(C2H4)2Cp(g) → Ir(s) + 1/2 CpH(g) + 1/2 cyclo[CCHCHCHCH]* + 2 C2H4(g)", "steps": [{"step": "Ir(C2H4)2Cp(g) → Ir(C2H4)2(Cp)*", "rev-vdW-DF2": [-1.8, 0.0, 3.7, 3.6, 3.6], "r²SCAN+rVV10": [-2.23, 0.0, 3.7, 3.6, 3.6], "optB88-vdW": [-1.68, 0.0, 3.7, 3.6, 3.6], "RPBE": [0.26, 0.26, -6.5, -5.9, -5.4]}, {"step": "Ir(C2H4)2(Cp)* → Ir(C2H4)(Cp)* + C2H4*", "rev-vdW-DF2": [-0.96, 0.81, 7.4, 8.8, 9.9], "r²SCAN+rVV10": [-1.11, 0.9, 6.4, 8.0, 9.2], "optB88-vdW": [-0.98, 0.68, 8.8, 10.0, 10.9], "RPBE": [-1.2, 0.45, 11.3, 12.1, 12.6], "bonds_at_the_saddle": "Ir–C 3.20 Å", "log10_prefactor": 16.0}, {"step": "Ir(C2H4)(Cp)* → Ir(Cp)* + C2H4*", "rev-vdW-DF2": [-0.88, 0.6, 6.3, 7.4, 8.1], "r²SCAN+rVV10": [-1.15, 0.53, 7.1, 8.0, 8.7], "optB88-vdW": [-0.74, 0.71, 5.1, 6.4, 7.3], "RPBE": [-1.13, 0.67, 5.6, 6.8, 7.6], "bonds_at_the_saddle": "Ir–C 2.65 Å", "log10_prefactor": 12.7}, {"step": "Ir(Cp)* → Ir(cyclo[CCHCHCHCH])* + H*", "rev-vdW-DF2": [0.48, 1.57, -3.1, -0.4, 1.5], "r²SCAN+rVV10": [0.53, 1.74, -5.0, -2.0, 0.1], "optB88-vdW": [0.52, 1.59, -3.3, -0.6, 1.3], "RPBE": [0.98, 1.93, -7.0, -3.6, -1.3], "bonds_at_the_saddle": "C–H 1.49 Å", "log10_prefactor": 13.4}, {"step": "Ir(cyclo[CCHCHCHCH])* → Ir* + cyclo[CCHCHCHCH]*", "rev-vdW-DF2": [1.16, 1.57, -3.7, -0.8, 1.2], "r²SCAN+rVV10": [1.21, 1.79, -6.0, -2.7, -0.4], "optB88-vdW": [1.08, 1.45, -2.4, 0.3, 2.1], "RPBE": [1.18, 1.66, -4.6, -1.5, 0.6], "bonds_at_the_saddle": "Ir–C 2.97 Å", "log10_prefactor": 13.1}, {"step": "cyclo[CCHCHCHCH]* + H* → (Cp)*", "times": "1/2", "rev-vdW-DF2": [-0.3, 0.68, 6.0, 7.2, 8.0], "r²SCAN+rVV10": [-0.12, 1.02, 2.4, 4.3, 5.6], "optB88-vdW": [-0.42, 0.59, 7.0, 8.0, 8.8], "RPBE": [-0.39, 0.72, 5.5, 6.8, 7.8], "bonds_at_the_saddle": "C–H 1.54 Å", "log10_prefactor": 13.2}, {"step": "(Cp)* + H* → CpH*", "times": "1/2", "rev-vdW-DF2": [-0.41, 0.57, 7.0, 8.1, 8.8], "r²SCAN+rVV10": [-0.36, 0.68, 5.9, 7.1, 8.0], "optB88-vdW": [-0.42, 0.64, 6.4, 7.5, 8.3], "RPBE": [-0.34, 0.73, 5.4, 6.7, 7.6], "bonds_at_the_saddle": "C–H 1.60 Å", "log10_prefactor": 13.1}, {"step": "CpH* → CpH(g)", "times": "1/2", "rev-vdW-DF2": [1.88, 1.88, -0.7, 2.7, 5.0], "r²SCAN+rVV10": [2.28, 2.28, -4.9, -0.8, 2.0], "optB88-vdW": [1.73, 1.73, 0.9, 4.0, 6.1], "RPBE": [0.68, 0.68, 12.1, 13.1, 13.1], "log10_prefactor": 19.2}, {"step": "C2H4* → C2H4(g)", "times": "2", "rev-vdW-DF2": [1.16, 1.16, 5.3, 7.4, 8.8], "r²SCAN+rVV10": [1.43, 1.43, 2.4, 5.0, 6.7], "optB88-vdW": [1.08, 1.08, 6.2, 8.1, 9.4], "RPBE": [0.47, 0.47, 12.7, 13.1, 13.1], "log10_prefactor": 17.6}, {"step": "Ir* → Ir(s)", "reaction_energy_eV": {"rev-vdW-DF2": -1.2, "r²SCAN+rVV10": -1.33, "optB88-vdW": -1.1, "RPBE": -1.08}}]}, {"dose": "H2", "sum": "1/2 cyclo[CCHCHCHCH]* + 1/2 H2(g) → 1/2 CpH(g)", "steps": [{"step": "H2(g) → H2*", "times": "1/2", "rev-vdW-DF2": [-0.06, 0.0, 5.8, 5.7, 5.7], "r²SCAN+rVV10": [-0.07, 0.0, 5.8, 5.7, 5.7], "optB88-vdW": [-0.07, 0.0, 5.8, 5.7, 5.7], "RPBE": [0.02, 0.02, 5.8, 5.7, 5.7]}, {"step": "H2* → 2 H*", "times": "1/2", "rev-vdW-DF2": [-0.66, 0.42, 6.4, 7.2, 7.7], "r²SCAN+rVV10": [-0.99, 0.4, 6.6, 7.3, 7.8], "optB88-vdW": [-0.51, 0.43, 6.4, 7.1, 7.7], "RPBE": [-0.48, 0.53, 5.3, 6.2, 6.9], "bonds_at_the_saddle": "H–H 0.79 Å", "log10_prefactor": 10.9}, {"step": "cyclo[CCHCHCHCH]* + H* → (Cp)*", "times": "1/2", "values": "as above"}, {"step": "(Cp)* + H* → CpH*", "times": "1/2", "values": "as above"}, {"step": "CpH* → CpH(g)", "times": "1/2", "values": "as above"}]}]}, "competing_reactions": {"fastest_steps_of_each_reactant_and_ligand": {"Ir(C2H4)2(Cp)*": [{"step": "Ir(C2H4)2(Cp)* → Ir(C2H4)(Cp)* + C2H4*", "values": "as above"}, {"step": "Ir(C2H4)2(Cp)* → Ir(C2H4)2* + (Cp)*", "note": "Its top is the highest of several saddles.", "rev-vdW-DF2": [-1.25, 0.85, 5.2, 6.8, 7.9], "r²SCAN+rVV10": [-1.41, 1.09, 2.6, 4.6, 6.0], "optB88-vdW": [-1.27, 0.62, 7.6, 8.8, 9.6], "RPBE": [-1.68, 0.49, 9.0, 9.9, 10.6], "bonds_at_the_saddle": "Ir–C 2.23 Å", "log10_prefactor": 14.2}, {"step": "Ir(C2H4)2(Cp)* → Ir(C2H4)2Cp(g)", "rev-vdW-DF2": [1.8, 1.8, 1.2, 4.5, 6.7], "r²SCAN+rVV10": [2.23, 2.23, -3.4, 0.6, 3.4], "optB88-vdW": [1.68, 1.68, 2.4, 5.5, 7.5], "RPBE": [-0.26, 0.0, 13.0, 13.1, 13.1], "log10_prefactor": 20.3}], "SiCl4*": [{"step": "SiCl4* → SiCl4(g)", "rev-vdW-DF2": [0.44, 0.44, 11.6, 12.3, 12.7], "r²SCAN+rVV10": [0.52, 0.52, 10.7, 11.5, 12.0], "optB88-vdW": [0.55, 0.55, 10.5, 11.3, 11.8], "RPBE": [-0.28, 0.0, 13.0, 13.1, 13.1], "log10_prefactor": 16.1}, {"step": "SiCl4* → SiCl3* + Cl*", "rev-vdW-DF2": [-1.71, 0.79, 4.2, 5.7, 6.7], "r²SCAN+rVV10": [-1.91, 0.81, 3.9, 5.4, 6.5], "optB88-vdW": [-1.57, 0.88, 3.2, 4.8, 6.0], "RPBE": [-1.31, 1.1, 0.8, 2.9, 4.3], "bonds_at_the_saddle": "Si–Cl 2.16 Å", "log10_prefactor": 12.6}], "H2*": [{"step": "H2* → H2(g)", "rev-vdW-DF2": [0.06, 0.06, 11.8, 11.7, 11.6], "r²SCAN+rVV10": [0.07, 0.07, 11.6, 11.6, 11.5], "optB88-vdW": [0.07, 0.07, 11.7, 11.6, 11.6], "RPBE": [-0.02, 0.0, 12.6, 12.4, 12.2], "log10_prefactor": 12.2}, {"step": "H2* → 2 H*", "values": "as above"}], "C2H4*": [{"step": "C2H4* → CH2CH* + H*", "rev-vdW-DF2": [0.15, 0.71, 6.5, 7.6, 8.4], "r²SCAN+rVV10": [-0.01, 0.79, 5.7, 7.0, 7.8], "optB88-vdW": [0.28, 0.77, 5.8, 7.1, 8.0], "RPBE": [0.21, 0.77, 5.8, 7.1, 7.9], "bonds_at_the_saddle": "C–H 1.67 Å", "log10_prefactor": 13.9}, {"step": "C2H4* → C2H4(g)", "values": "as above"}, {"step": "C2H4* → 2 CH2*", "rev-vdW-DF2": [0.24, 1.5, -2.7, 0.0, 2.0], "r²SCAN+rVV10": [0.03, 1.63, -4.1, -1.1, 1.0], "optB88-vdW": [0.39, 1.52, -2.9, -0.1, 1.8], "RPBE": [0.37, 1.54, -3.1, -0.3, 1.7], "bonds_at_the_saddle": "C–C 2.01 Å", "log10_prefactor": 13.2}], "(Cp)*": [{"step": "(Cp)* → cyclo[CCHCHCHCH]* + H*", "rev-vdW-DF2": [0.3, 0.99, 4.2, 5.8, 7.0], "r²SCAN+rVV10": [0.12, 1.14, 2.6, 4.5, 5.9], "optB88-vdW": [0.42, 1.01, 3.9, 5.6, 6.8], "RPBE": [0.39, 1.11, 2.9, 4.7, 6.1], "bonds_at_the_saddle": "C–H 1.54 Å", "log10_prefactor": 14.5}]}, "the_precursor_alone": {"about": "One dose and purge of the precursor on the clean face at 400 °C, in rev-vdW-DF2's simulation.", "gases_given_off_less_taken_up_per_nm2": {"C2H4(g)": 11, "Ir(C2H4)2Cp(g)": -5.4, "CpH(g)": 2.8, "C2H2(g)": 0.35, "H2(g)": 0.036}, "left_on_each_nm2": {"cyclo[CCHCHCHCH]*": 2.0, "CHCHCCH*": 0.26, "Ir(cyclo[CCHCHCHCH])*": 0.18, "CHCHCHCCH*": 0.083, "CHCHCH*": 0.081}, "one_of_its_routes": "1/2 IrSi(s) + Ir(C2H4)2Cp(g) → 1/2 Ir3Si(s) + 1/2 CpH(g) + 1/2 cyclo[CCHCHCHCH]* + 2 C2H4(g)", "steps": [{"step": "Ir(C2H4)2Cp(g) → Ir(C2H4)2(Cp)*", "values": "as above"}, {"step": "Ir(C2H4)2(Cp)* → Ir(C2H4)(Cp)* + C2H4*", "values": "as above"}, {"step": "Ir(C2H4)(Cp)* → Ir(Cp)* + C2H4*", "values": "as above"}, {"step": "Ir(Cp)* → Ir(cyclo[CCHCHCHCH])* + H*", "values": "as above"}, {"step": "Ir(cyclo[CCHCHCHCH])* → Ir* + cyclo[CCHCHCHCH]*", "values": "as above"}, {"step": "cyclo[CCHCHCHCH]* + H* → (Cp)*", "times": "1/2", "values": "as above"}, {"step": "(Cp)* + H* → CpH*", "times": "1/2", "values": "as above"}, {"step": "CpH* → CpH(g)", "times": "1/2", "values": "as above"}, {"step": "C2H4* → C2H4(g)", "times": "2", "values": "as above"}, {"step": "Ir* → Ir(s)", "values": "as above"}, {"step": "3/2 IrSi(s) → 1/2 Ir3Si(s) + Si*", "times": "1/3", "reaction_energy_eV": {"rev-vdW-DF2": 0.74, "r²SCAN+rVV10": 0.88, "optB88-vdW": 0.78, "RPBE": 0.75}}, {"step": "3 Ir(s) + Si* → Ir3Si(s)", "times": "1/3", "reaction_energy_eV": {"rev-vdW-DF2": -0.91, "r²SCAN+rVV10": -1.09, "optB88-vdW": -0.86, "RPBE": -0.95}}]}, "by_thermodynamics": {"about": "Each reactant's most favourable overall reaction by itself or with the film, whatever its rate, among the calculated solids and this network's gases, by rev-vdW-DF2's free energy at 300 °C.", "Ir(C2H4)2Cp": {"reaction": "1/2 IrSi(s) + Ir(C2H4)2Cp(g) → 1/2 Ir3Si(s) + 23/4 C(s) + 13/4 CH4(g)", "electronic energy, and free energy at 200, 300 and 400 °C with each gas at 1 bar, in eV": {"rev-vdW-DF2": [-5.18, -6.49, -6.73, -6.96], "r²SCAN+rVV10": [-5.34, -6.64, -6.89, -7.12], "optB88-vdW": [-5.24, -6.54, -6.79, -7.02], "RPBE": [-4.39, -5.69, -5.94, -6.17]}, "agreement": "The functionals agree on the sign at 300 °C, where they differ by up to 0.95 eV, or 14% of its mean size."}, "SiCl4": "none", "H2": "none"}, "decomposition_in_the_gas": {"method": "Single points in Gaussian bases in our DFT code, on PBE0-D3(BJ) structures, for the single steps that a search with the learned potential OrbMol-v2 found likeliest. Saddles have transition-state theory's rates, and bonds that break without one a ceiling, from rejoining at every collision. The rates are for 10 Pa of the vapour in 100 Pa of N2, and are forward ones alone, so less is lost where the products rejoin. Surfaces, chains and routes of several steps aren't counted, and can be far faster. Against 5 measured rates of silanes' and aluminium alkyls' eliminations at high pressure, the rates were off by a mean factor of 18.1 in ωB97M-V, 19.8 in PBE0-D3(BJ) and 86.0 in r²SCAN-D4. As free-energy barriers, in ωB97M-V, 8 differences between them of over 0.2 eV (0.68 on average) were 29% off, and 100% had the right sign. So ωB97M-V missed our pass mark (tenfold, with differences under 50% off and 85% right in sign). No transition metal's rate was checked, nor the slowing at low pressure. These rates aren't in the simulation.", "Ir(C2H4)2Cp": {"fastest_at_400_°C": "Ir(C2H4)2Cp → Ir(C2H4)Cp + C2H4", "log10 of a ceiling on the calculated channels' forward rate per second at 200, 300 and 400 °C": {"ωB97M-V": [-3.6, 0.2, 2.9], "PBE0-D3(BJ)": [-4.6, -0.6, 2.2], "r²SCAN-D4": [-4.5, -0.5, 2.4], "ωB97M(2)": [-5.3, -1.1, 1.8], "CCSD(T)": [-4.0, -0.1, 2.7]}}, "SiCl4": {"fastest_at_400_°C": "SiCl4 → SiCl3 + Cl", "log10 of a ceiling on the calculated channels' forward rate per second at 200, 300 and 400 °C": {"ωB97M-V": [-33.7, -25.2, -19.3], "PBE0-D3(BJ)": [-31.8, -23.6, -18.0], "r²SCAN-D4": [-31.6, -23.5, -17.9], "ωB97M(2)": [-33.3, -24.9, -19.1], "CCSD(T)": [-32.7, -24.4, -18.6]}}, "H2": {"fastest_at_400_°C": "H2 → 2 H", "log10 of a ceiling on the calculated channels' forward rate per second at 200, 300 and 400 °C": {"ωB97M-V": [-39.8, -31.6, -25.8], "PBE0-D3(BJ)": [-38.0, -30.1, -24.5], "r²SCAN-D4": [-39.4, -31.3, -25.6], "ωB97M(2)": [-39.8, -31.6, -25.8], "CCSD(T)": [-40.2, -31.9, -26.1]}}}}, "simulated_growth": {"about": "Simulated every 25 °C. Growth is the metal's atoms a nm² in the last cycle, and counts from 0.15. It's unlimited, as in chemical vapour deposition, if it's over 30 or if a dose of the precursor by itself still deposits over a quarter as much after 200 to 1,900 s of it, on the shared steps, which lack any traps or routes that this cycle's add. That deposit may then still be changing, by tenfold or more. What one reactant deposits otherwise is named at about that share, and etching is a net loss of the metal. Such rates assume an endless supply of gas. Self-limited growth needn't be saturated, since the cycle may clear the residues that stop a reactant by itself. A window is where growth is self-limited, the metal's share of the deposit is within 9 at.% of the film's, the precursor doesn't go on depositing with its residues, and no foreign solid is named. One is named only if it's favoured at the end of every dose (in unlimited growth, of the precursor's), among the elements and the incomplete set of compounds, nearly all binary, that were calculated. The face also has to hold over one atom a nm² of each of its foreign elements, even if only in whole ligands, so a solid may be favoured within a window too. Of several, the one that gains most for each of its atoms is named, though another may be more stable. Wherever growth passed those tests as self-limited, up to five cycles were also run with the precursor's dose 100 times as long, and likewise with that of any co-reactant with Al or Zn. The precursor's part of a deposit is its metal, and that co-reactant's is all the rest. Unless that part was then under 4.5 atoms a nm², or under 7.5 times the usual growth, whole runs followed with the dose 10 and 100 times as long, and one that swings gives its mean. A rise from one length to the next is steep if each usual dose's length adds over 0.15 atoms a nm², and over a quarter of the usual growth. Growth doesn't count as self-limited where that part passes 45 atoms a nm² (80 for the precursor on a metal, with a co-reactant of Si or B, or with one of Al or Zn where the precursor alone deposits under 0.15) with or after a steep rise, even if it then levels off. Where the hundredfold dose gave under 45, but over 13.5 and over 22.5 times the usual growth, a dose 1,000 times as long was run too, which counts only if its own rise is steep. All those runs start from the clean face, which a longer dose can poison sooner, so a rise can be missed. The amounts are given up to 400 °C, and not for the further runs. All four functionals put every checked deposition from a halide, a carbonyl or RuO4 too far uphill, by about half of its enthalpy's mean size, so a lack of growth, or etching, may be false even where they agree.", "doubt": "At 350 and 400 °C in r²SCAN+rVV10 the deposit's ratio of Si to Ir is over an eighth off 1, so some or all of it is another silicide or the metal, though it counts as IrSi. Any metal from the precursor by itself grows at this compound face's rates, though it would soon cover the face, so such growth may be false. The precursor's carbon has no sink in the model's main runs, so any that stays shuts the face, and limits the growth by assumption. A lack of deposition by the precursor alone, or a window's upper end, is therefore no sign that it's stable. In the other limit, if its carbon can also become graphite with no barrier, which may be too easy, the precursor alone first goes on depositing at 400 °C in rev-vdW-DF2. Only bare C atoms and chains become graphite, so any other fragments can jam the face, and delay that by over 100 K.", "rev-vdW-DF2": {"outcomes": {"50 to 250 °C": "no growth of IrSi", "275 °C": "self-limited growth, off the film's composition", "300 to 375 °C": "self-limited growth, off the film's composition, with solid C favoured", "400 to 500 °C": "self-limited growth, off the film's composition", "525 to 550 °C": "growth, off the film's composition; the deposit rises steeply with a longer dose of Ir(C2H4)2Cp, to several layers", "575 to 650 °C": "unlimited growth, off the film's composition, with solid C favoured"}, "°C": [100, 150, 200, 250, 300, 350, 400], "Ir in a cycle": [0, 0, 0, 0.052, 1.6, 4.2], "Si in a cycle": [0, 0, 0, 0.049, 0.31, 0.72, 0.82], "Ir from the precursor alone, with no sink for its carbon": [0, 0, 0, 0.014, 0, 0.0071, 0.041], "Ir from the precursor alone, if its residues can form solids, and its carbon graphite, with no barrier": [0, 0, 0, 0.014, 0, 0.029, 0.44], "C left in broken ligands by its first dose": [0.061, 0.09, 0.14, 1.1, 5.0, 13, 13], "at_250_°C_where_the_cycles_give_no_growth": {"left_on_each_nm2": {"Cl*": 2.5, "Ir(Cp)*": 2.4, "H*": 0.24, "Ir(cyclo[CCHCHCHCH])*": 0.096}, "most_limiting_step": "Ir(cyclo[CCHCHCHCH])* → Ir* + cyclo[CCHCHCHCH]*, in the dose and purge of SiCl4. Its barrier on the bare face is 1.57 eV. Made ten times faster both ways, it raises the growth a few cycles later from 0.052 to 0.39, the most of 21 tried that pile up no residue. Over the last 20 of 200 more cycles the mean growth is 0.37 with that haste, and 0.052 without. It makes a bare adatom, which real growth may not need."}}, "r²SCAN+rVV10": {"outcomes": {"50 to 325 °C": "no growth of IrSi", "350 to 400 °C": "self-limited growth", "425 to 525 °C": "self-limited growth, off the film's composition", "550 to 650 °C": "unlimited growth, off the film's composition, with solid C favoured"}, "°C": [100, 150, 200, 250, 300, 350, 400], "Ir in a cycle": [0, 0, 0, 0, 0, 0.15, 0.96], "Si in a cycle": [0, 0, 0, 0.0052, 0.0068, 0.17, 0.74], "Ir from the precursor alone, with no sink for its carbon": [0, 0, 0, 0, 0, 0.0094, 0.008], "Ir from the precursor alone, if its residues can form solids, and its carbon graphite, with no barrier": [0, 0, 0, 0, 0, 0.016, 0.039], "still_changing_in_the_last_cycle": "300 °C", "C left in broken ligands by its first dose": [2.5, 1.9, 0.53, 0.16, 0.3, 0.77, 4.2], "at_325_°C_where_the_cycles_give_no_growth": {"left_on_each_nm2": {"Ir(Cp)*": 2.5, "Si*": 2.4, "H*": 0.73, "Cl*": 0.26}, "most_limiting_step": "Ir(cyclo[CCHCHCHCH])* → Ir* + cyclo[CCHCHCHCH]*, in the dose and purge of SiCl4. Its barrier on the bare face is 1.79 eV. Made ten times faster both ways, it raises the growth a few cycles later from 0.023 to 0.15, the most of 15 tried that pile up no residue. Over the last 20 of 200 more cycles the mean growth is 0.13 with that haste, and 0.023 without. It makes a bare adatom, which real growth may not need."}}, "optB88-vdW": {"outcomes": {"50 to 225 °C": "no growth of IrSi", "250 to 275 °C": "self-limited growth, off the film's composition, with solid C favoured", "300 °C": "self-limited growth, off the film's composition", "325 to 400 °C": "self-limited growth, off the film's composition, with solid C favoured", "425 to 475 °C": "self-limited growth, off the film's composition", "500 to 525 °C": "growth, off the film's composition; the deposit rises steeply with a longer dose of Ir(C2H4)2Cp, to several layers", "550 to 650 °C": "unlimited growth, off the film's composition, with solid C favoured"}, "°C": [100, 150, 200, 250, 300, 350, 400], "Ir in a cycle": [0, 0, 0, 0.5, 2.9, 5.0, 5.7], "Si in a cycle": [0, 0, 0, 0.039, 0.23, 0.78, 1.0], "Ir from the precursor alone, with no sink for its carbon": [0, 0, 0, 0.018, 0, 0.0062, 0.1], "Ir from the precursor alone, if its residues can form solids, and its carbon graphite, with no barrier": [0, 0, 0, 0.018, 0, 0.013, 0.56], "atoms a nm² in a cycle with longer doses of Ir(C2H4)2Cp": {"250 °C": {"times as long": [1, 10, 100], "Ir": [0.5, 1.0, 4.4], "Si": [0.039, 0.039, 0.039]}}, "C left in broken ligands by its first dose": [0.093, 0.16, 0.58, 2.1, 8.0, 14, 15], "at_225_°C_where_the_cycles_give_no_growth": {"left_on_each_nm2": {"Cl*": 3.7, "Ir(Cp)*": 2.5, "H*": 0.17}, "most_limiting_step": "Ir(cyclo[CCHCHCHCH])* → Ir* + cyclo[CCHCHCHCH]*, in the dose and purge of SiCl4. Its barrier on the bare face is 1.45 eV. Made ten times faster both ways, it raises the growth a few cycles later from 0.048 to 0.16, the most of 16 tried that pile up no residue. Over the last 20 of 200 more cycles the mean growth is 0.16 with that haste, and 0.048 without. It makes a bare adatom, which real growth may not need."}}, "RPBE": {"outcomes": {"50 to 650 °C": "no growth of IrSi"}, "°C": [100, 150, 200, 250, 300, 350, 400], "Ir in a cycle": [0, 0, 0, 0, 0, 0, 0], "Si in a cycle": [0, 0, 0, 0, 0, 0, 0], "Ir from the precursor alone, with no sink for its carbon": [0, 0, 0, 0, 0, 0, 0], "Ir from the precursor alone, if its residues can form solids, and its carbon graphite, with no barrier": [0, 0, 0, 0, 0, 0, 0], "C left in broken ligands by its first dose": [0, 0, 0, 0, 0, 0, 0], "at_400_°C_where_the_cycles_give_no_growth": {"left_on_each_nm2": {}, "most_limiting_step": "Ir(C2H4)2(Cp)* → Ir(C2H4)(Cp)* + C2H4*, in the dose and purge of Ir(C2H4)2Cp. Its barrier on the bare face is 0.45 eV. Made ten times faster both ways, it raises the growth a few cycles later from 2.7e-05 to 8.7e-05, the most of 17 tried that pile up no residue. Over the last 20 of 200 more cycles the mean growth is 8.7e-05 with that haste, and 2.7e-05 without."}}, "rev-vdW-DF2, if every adsorbate crowds every other": {"50 to 200 °C": "no growth of IrSi", "225 to 250 °C": "no growth of IrSi, with solid C favoured", "275 to 375 °C": "self-limited growth, off the film's composition, with solid C favoured", "400 to 500 °C": "self-limited growth, off the film's composition", "525 to 550 °C": "growth, off the film's composition; the deposit rises steeply with a longer dose of Ir(C2H4)2Cp, to several layers", "575 to 650 °C": "unlimited growth, off the film's composition, with solid C favoured"}, "rev-vdW-DF2, if a metal atom can join or leave the film with one halogen, as at a kink": {"50 to 250 °C": "no growth of IrSi", "275 °C": "self-limited growth, off the film's composition", "300 to 375 °C": "self-limited growth, off the film's composition, with solid C favoured", "400 to 500 °C": "self-limited growth, off the film's composition", "525 to 550 °C": "growth, off the film's composition; the deposit rises steeply with a longer dose of Ir(C2H4)2Cp, to several layers", "575 to 650 °C": "unlimited growth, off the film's composition, with solid C favoured"}}, "one_simulated_cycle": {"about": "Cycle 94 of rev-vdW-DF2's simulation at 350 °C, on each nm². Only the largest amounts are given.", "doses": [{"dose": "Ir(C2H4)2Cp", "gases_given_off_less_taken_up": {"C2H4(g)": 8.3, "Ir(C2H4)2Cp(g)": -4.2, "CpH(g)": 2.2, "C2H2(g)": 0.14, "H2(g)": 0.021}, "left_after_its_purge": {"cyclo[CCHCHCHCH]*": 1.8, "CHCHCCH*": 0.48, "Ir(cyclo[CCHCHCHCH])*": 0.33, "CHCHCH*": 0.11, "Cl*": 0.084, "CHCHCHCCH*": 0.061}, "change_in_solids": {"Ir(s)": 4.0}}, {"dose": "SiCl4", "gases_given_off_less_taken_up": {"SiCl4(g)": -0.72, "CpH(g)": 0.016}, "left_after_its_purge": {"Cl*": 3.0, "cyclo[CCHCHCHCH]*": 1.8, "CHCHCCH*": 0.45, "Ir(cyclo[CCHCHCHCH])*": 0.33, "CHCHCH*": 0.064, "CHCHCHCCH*": 0.062}, "change_in_solids": {"Ir(s)": -2.1, "Ir3Si(s)": 0.71}}, {"dose": "H2", "gases_given_off_less_taken_up": {"H2(g)": -4.1, "HCl(g)": 2.9, "CpH(g)": 1.7, "CH3CHCH2(g)": 0.33, "C2H4(g)": 0.32, "CH4(g)": 0.0077}, "left_after_its_purge": {"CHCHCCH*": 0.46, "cyclo[CCHCHCHCH]*": 0.15, "Cl*": 0.084, "CHCHCH*": 0.053}, "change_in_solids": {"Ir(s)": 0.3}}]}, "simulated_window_up_to_400_°C": {"rev-vdW-DF2": "none", "r²SCAN+rVV10": "350 to 400 °C", "optB88-vdW": "none", "RPBE": "none", "agreement": "The functionals disagree on whether there is one.", "rev-vdW-DF2, if every adsorbate crowds every other": "none", "rev-vdW-DF2, if a metal atom can join or leave the film with one halogen, as at a kink": "none", "what the precursor's own deposition leaves of each window if its carbon can also become graphite with no barrier": {"r²SCAN+rVV10": "350 to 400 °C"}, "self-limited growth, without the window's other conditions": {"rev-vdW-DF2": "275 to 400 °C", "r²SCAN+rVV10": "350 to 400 °C", "optB88-vdW": "250 to 400 °C", "RPBE": "none"}}}